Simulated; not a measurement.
{"formula": "Y(OH)3", "space_group": "P6_3/m", "property": "point defect", "of": {"defect": "interstitial H"}, "method": {"name": "r²SCAN supercell at one k-point, searched from several starting structures in PBEsol, corrected for its size, and set against HSE06's band edges", "program": "VASP 6.6.1, with our DFT code for the band edges and the permittivity, and pydefect 0.10.1 for the correction"}, "notes": ["Charges from +1 to −1 were calculated, in a supercell of 84 atoms whose images lie 9.5 Å apart. There, at one mean-value k-point, away from Γ, VASP relaxed ten defect structures with PBEsol, and then, with r²SCAN, the best at each charge that the defect held. A relaxation stops, often at its first step in the second functional, once it is predicted to gain under 4 meV more in the first or 8 meV in the second, and that gain is counted. One that runs out of steps may have up to 50 meV left. The size correction (after Kumagai and Oba) uses a static permittivity of 7 to 43 by axis.", "Only its likeliest places were calculated, so a lower one may have been missed. Only the nearest neighbours are listed, so longer bonds may be left out.", "The remaining notes are on the crystal's structure and ground state.", "The gap in r²SCAN is typically 20 to 30% too narrow, by our tests."], "caution": "Some of these results are doubtful; see the notes after them.", "structure": {"cell": {"a": 6.28, "c": 3.532}, "sites": [["Y", "2c", "1/3", "2/3", 0.25], ["O", "6h", 0.396, 0.0846, 0.25], ["H", "6h", 0.2767, 0.1381, 0.25]], "relaxed_in": "r²SCAN", "starting_structure": "a measured one from the Crystallography Open Database"}, "values": {"stable_charges": null, "transition_levels": null, "formation_energy_with_fermi_level_at_valence_band_top_eV": null, "formation_energy_with_fermi_level_in_mid_gap_eV": null}, "ground_state": {"method": "r²SCAN", "program": "our DFT code", "energy_above_hull_meV_per_atom": 0, "magnetic_order": "none"}, "notes_on_the_results": {"notes": ["The band edges are HSE06's, by our DFT code, 5.6 eV apart. Aligned by the mean electrostatic potential, HSE06's valence-band top lies 0.82 eV below r²SCAN's, and its conduction-band bottom 0.39 eV above r²SCAN's, whose gap is 4.35 eV with the supercell's settings. Unless it is said below, a deep level stays put while those edges move, so its depth changes by that edge's shift.", "The defect's levels aren't settled, since at a charge of −1 a run didn't finish or didn't settle.", "The study goes on without counting those runs of the defect, so none of the numbers below is settled. As the Fermi level rises through the gap, the defect's charge goes from +1 to −1. (+1/−1) lies 3.34 eV above the valence-band top and 2.21 eV below the conduction-band bottom. It takes more than one electron at once (negative U), and there the charge 0 lies 1.49 eV higher. A missing state could only deepen the donor level.", "At a charge of +1, it has 2 O at 1.11 to 1.33 Å. At a charge of −1, it has 6 H at 1.55 Å.", "Formation energy, not settled: 0.99 eV with the Fermi level in mid-gap (−1.79 eV at the valence-band top and −0.66 eV at the conduction-band bottom), under the conditions of growth that favour the defect most, with a chemical potential, counted from the element at 0 K, of −0.71 eV for H, in equilibrium with H₂ gas at 1000 K and 1 bar. Under the conditions that favour it least, it costs 0.37 eV more. Where the energy is below zero, the defect would form until it had moved the Fermi level. From H₂ gas at 1000 K and 1 bar, whatever else that would form, H⁺ costs −1.79 eV with the Fermi level at the valence-band top.", "At a charge of −1 at least one starting structure didn't settle, or rearranged the whole cell, and is left out.", "The remaining notes are on the crystal's structure and ground state.", "Learned potentials relaxed some other structures of this formula and put them higher, and DFT didn't calculate them, so one may still be lower."], "on_the_method": {"known_error": "This sort of defect wasn't checked systematically, but donors' levels deeper than 0.1 eV were 0.4 eV from measured ones on average, and anion vacancies' 0.6 eV; formation energies were 0.5 eV off for Schottky and Frenkel pairs, nearly all in halides, and a like calculation of neutral oxygen vacancies was 0.8 eV off."}}, "run_times": {"this_property": ["Our DFT code, r²SCAN single point (14 atoms, 112 k-points): 4 s on 4 vCPUs (Intel Xeon).", "Our DFT code, HSE06 single point (14 atoms, 54 k-points): 5 s on 16 vCPUs (Intel Xeon).", "Our DFT code, r²SCAN single point with band energies (14 atoms, 200 k-points, bands at 4 k-points): 6 s on 4 vCPUs (Intel Xeon).", "Our DFT code, r²SCAN DFPT Γ-point phonons, permittivity and Born charges with their ground state (14 atoms, 112 k-points, further k-points of its own for the field's response): 14 s on 16 vCPUs (AMD EPYC).", "pydefect, finite-size charge corrections, 13 runs: 2 to 4 s each on 4 vCPUs (AMD EPYC), summing to 43 s.", "Its runs, timed or not, include those on the perfect crystal, and any on an element, but not those behind its hull of competing phases."]}}